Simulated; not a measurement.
{"formula": "AcRe2O8Br", "space_group": "C2/m", "property": "refractive index and optical absorption", "method": {"name": "r²SCAN by independent particles, moved to HSE06's gap, without excitons, local fields, phonons or spin–orbit coupling", "program": "dft", "known_error": "In our tests on 54 crystals with direct gaps over 1.2 eV, it missed the refractive index measured below the gap by 3% on average, while Abbe numbers were about a quarter too high, and absorption near the edge was often only half the measured."}, "notes": ["If p, d or f levels of Re form a band edge, spin–orbit coupling mixes them, which can brighten a weak or forbidden transition, though not one that parity forbids.", "The onsets share the error of HSE06's gap. In our tests on 25 oxides of early transition metals to which it gave 2 to 4 eV, HSE06 missed the measured gap, mostly an edge of absorption, by 0.4 eV on average, and was usually too wide.", "The remaining notes are on the crystal's structure and ground state.", "The gap in r²SCAN is typically 20 to 30% too narrow, by our tests.", "With spin–orbit coupling a gap in r²SCAN is usually too narrow, so it needn't be nearer the real one than the gap without."], "caution": "Some of these results are doubtful; see the notes after them.", "structure": {"cell": {"a": 12.354, "b": 7.078, "c": 6.16, "beta": 94.33}, "sites": [["Ac", "2a", 0, 0, 0], ["Re", "4i", 0.3244, 0, 0.7763], ["O", "4i", 0.1997, 0, 0.8882], ["O", "4i", 0.3051, 0, 0.4999], ["O", "8j", 0.1029, 0.3003, 0.1383], ["Br", "2c", 0, 0, 0.5]], "relaxed_in": "r²SCAN", "starting_structure": "a calculated one from the Alexandria database"}, "values": {"refractive_index_at_long_wavelengths": 1.82, "electronic_permittivity": 3.32, "refractive_index_at_589_nm": 1.87, "refractive_index_at_589_nm_by_polarisation": {"along b": 1.84, "along a": 1.85, "perpendicular to the ab plane": 1.91}, "birefringence_at_long_wavelengths": 0.068, "birefringence_at_589_nm": 0.071, "abbe_number": 24, "onset_of_direct_absorption_at_1_per_μm_eV": 3.96, "onset_above_band_gap_eV": 0.11, "onset_of_direct_absorption_at_10_per_μm_eV": 4.18, "direct_absorption_at_589_nm_per_μm": 0, "efficiency_of_an_ideal_solar_cell_0.5_μm_thick_by_direct_absorption_percent": 0.0}, "ground_state": {"method": "r²SCAN", "program": "dft", "energy_above_hull_meV_per_atom": 20, "magnetic_order": "none"}, "notes_on_the_results": {"notes": ["Every transition is moved up by 0.76 eV, which makes the least direct gap 3.89 eV, as in HSE06. The band gap in HSE06 is 3.85 eV, and without phonons nothing is absorbed between the two.", "The transition across r²SCAN's least direct gap, at Γ, is weak: its Kane energy 2|p|²/m is 0.04 eV, as a mean over polarisations. The first transition at that point whose mean Kane energy is 1 eV or more lies 2.18 eV higher.", "The polarisations' onsets lie close together: their spread, from where one reaches 1 per μm to where all do, is 0.07 eV.", "Up to 11 eV, the mean ε₂, smoothed by 0.1 eV, has peaks of 1.0 at 4.3 eV, 7.0 at 6.1 eV, 4.7 at 8.3 eV and 3.9 at 9.9 eV.", "Spin–orbit coupling, which is left out, narrows the least direct gap by 0.21 eV, and may move the onsets by as much."]}, "run_times": {"this_property": ["HSE06 single point with band energies (12 atoms, 24 k-points, bands at 7 k-points): 40 s on 16 vCPUs (Intel Xeon).", "r²SCAN single point with independent-particle optics, 2 runs (12 atoms, 72 k-points): 41 s (1 k-point for the optics, 46 empty bands) and 12 min (73 empty bands, k·p interpolation between the k-points) on 4 vCPUs (Intel Xeon).", "Together these used 61 vCPU-minutes."]}}